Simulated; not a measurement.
{"material": "amorphous Al₄₆Hf₃₂Mg₂₂ oxide", "family": "amorphous high-κ oxides", "design": {"base": "Al", "second": "Mg", "second_percent": 22, "third": "Hf", "third_percent": 32, "fourth": null, "fourth_percent": 0, "nitrogen": 0}, "nominal_atomic_percent": {"Al": 18.04, "Hf": 12.55, "Mg": 8.63, "O": 60.78}, "method": "One cell of this glass, which learned potentials quenched from the melt and DFT then relaxed. One cell's values scatter about the glass's. Springs kept the hot anions from pairing. So fast a quench leaves more disorder than a real glass has, and the composition may really crystallise or unmix. VASP then calculated the cells in r²SCAN+rVV10 at one k-point, without spin. A cell counts as relaxed if no force is over 0.15 eV/Å. A learned potential proposes how the ions follow a strain or a field, and directions in which it slides are pinned. That can leave one cell's modulus a fifth too high. The moduli are Voigt's averages, an upper bound. Neighbours are counted within 1.32 times the cation's usual distance to its three nearest anions, and their means are over the cations. The mean bond length averages each kind of bond's median. The formation energy is from the elements' crystals and molecules, whose runs had their own cutoff and k-meshes, with no correction. The electrons' responses are plain r²SCAN's. The spectrum is of independent electrons on a finer mesh, with the empty bands raised by HSE06's shift. Tauc's line is fitted where α is 30,000 to 200,000 per cm, and no gap is given where it ends well below the cells' lowest transitions. The index is at 633 nm, from ε∞ in a finite field, with that spectrum's dispersion.", "check_against_measurements": {"summary": "Against measurements on dense films and bulk glasses of oxides and oxynitrides, this method's mean error, and its root-mean-square error in a change, were: density 1% low and 5% (45 cases); Young's modulus 18% low and 21% (29 cases); index 1% high and 3% (34 cases); dielectric constant κ 3% low and 37% (76 cases); Tauc gap 13% low and 23% (31 cases, and 1 with no value). Over amorphous materials of all sorts, they were 1% high and 2% for 50 bond lengths, and 1% high and 13% for 53 coordination numbers. No formation energy or thermal conductivity was compared.", "properties": {"density": {"bar": "met", "least_change_taken_as_resolved": "12%"}, "Young's modulus": {"bar": "missed, with an error in a change of 21% (23% among films), against a bar of 11% and 64% for predicting no change", "least_change_taken_as_resolved": "26%"}, "refractive index": {"bar": "missed, with an error in a change of 4.1% among films, against a bar of 3.5% and 19% for predicting no change", "least_change_taken_as_resolved": "7%"}, "dielectric constant κ": {"bar": "missed, with an error in a change of 37% (45% among films), against a bar of 15% and 90% for predicting no change", "least_change_taken_as_resolved": "57%"}, "Tauc gap": {"bar": "missed, with an error in a change of 23%, against a bar of 9% and 39% for predicting no change", "least_change_taken_as_resolved": "26%"}, "mean bond length": {"bar": "missed, with an error in a change of 2.7% among films, against a bar of 2% and 22% for predicting no change", "least_change_taken_as_resolved": "4%"}, "mean coordination number": {"bar": "missed, with an error in a change of 13% (15% among films), against a bar of 10% and 69% for predicting no change", "least_change_taken_as_resolved": "17%"}}}, "atoms_in_the_cell": {"Al": 18, "Hf": 13, "Mg": 9, "O": 62}, "density_g_per_cm3": 5.712, "youngs_modulus_gpa": 153.737, "mean_coordination": 5.225, "mean_bond_length_angstrom": 1.979, "formation_energy_ev_per_atom": -3.357, "static_dielectric_constant": 13.184, "refractive_index": 1.844, "tauc_gap_ev": 5.726, "bulk_modulus_gpa": 127.964, "shear_modulus_gpa": 59.14, "electronic_dielectric_constant": 3.326, "hse06_gap_between_levels_at_gamma_ev": 5.317, "failures": [], "structure_from_the_learned_potential": {"cubic_cell_side_angstrom": 10.542, "positions_angstrom": {"Al": [[5.0, 1.192, 4.889], [3.948, 4.033, 5.858], [6.681, 5.273, 7.25], [0.206, 7.707, 3.51], [7.296, 4.949, 2.162], [6.79, 8.214, 3.269], [9.025, 9.668, 3.833], [7.414, 1.803, 3.616], [8.457, 10.256, 1.335], [6.099, 8.672, 0.347], [10.051, 9.389, 6.935], [2.276, 2.375, 4.023], [6.379, 5.888, 9.922], [6.538, 2.237, 6.883], [10.176, 1.469, 5.355], [2.318, 5.292, 4.16], [8.05, 6.616, 4.786], [4.37, 3.776, 9.718]], "Hf": [[9.245, 4.162, 5.984], [3.539, 8.141, 2.5], [1.367, 6.657, 0.068], [1.833, 2.963, 0.506], [1.489, 6.965, 6.667], [0.953, 0.424, 2.06], [7.013, 9.827, 6.09], [1.267, 3.929, 7.898], [6.503, 1.192, 9.673], [9.829, 3.731, 2.845], [3.12, 10.093, 9.946], [8.493, 7.135, 8.401], [3.066, 9.737, 6.038]], "Mg": [[10.109, 1.287, 9.654], [4.407, 1.791, 1.813], [0.046, 9.133, 9.661], [4.302, 7.211, 8.594], [4.128, 5.3, 1.589], [4.531, 6.895, 5.394], [3.678, 1.947, 7.734], [8.934, 3.884, 10.169], [8.961, 7.07, 1.185]], "O": [[2.865, 5.539, 5.865], [4.691, 0.852, 0.093], [1.772, 5.876, 8.622], [9.849, 7.292, 9.971], [2.582, 9.713, 1.684], [6.479, 7.656, 5.08], [7.23, 7.383, 10.474], [3.937, 3.486, 0.862], [2.568, 3.121, 6.647], [7.105, 10.115, 0.237], [8.925, 4.971, 1.358], [4.931, 2.47, 6.211], [10.417, 2.592, 6.709], [6.057, 5.154, 0.99], [3.197, 0.101, 7.992], [7.235, 9.727, 4.114], [1.171, 9.112, 6.161], [9.231, 7.913, 4.48], [4.72, 8.728, 9.836], [3.222, 0.967, 4.836], [5.467, 2.765, 8.765], [3.669, 6.18, 3.308], [7.817, 5.139, 9.094], [3.409, 7.849, 6.977], [0.807, 1.334, 4.082], [3.494, 3.691, 4.167], [10.278, 7.669, 7.501], [2.49, 1.894, 2.27], [5.494, 8.467, 2.048], [8.182, 2.06, 10.156], [7.562, 3.35, 2.762], [6.974, 1.375, 5.351], [0.198, 9.478, 3.244], [7.272, 6.458, 3.08], [0.173, 3.217, 9.472], [0.225, 5.198, 6.713], [9.097, 2.623, 4.517], [9.341, 10.437, 5.565], [1.25, 6.778, 4.529], [8.173, 6.021, 6.514], [0.338, 7.147, 1.86], [4.701, 5.436, 9.417], [8.282, 8.703, 2.172], [9.1, 5.184, 4.267], [10.228, 10.436, 8.311], [1.862, 8.532, 9.734], [5.636, 1.461, 3.252], [1.641, 0.922, 10.485], [8.624, 0.71, 2.782], [1.072, 4.014, 3.763], [8.149, 8.856, 7.416], [6.316, 6.803, 8.165], [10.019, 10.326, 0.599], [3.185, 6.917, 0.889], [2.81, 3.16, 9.167], [6.845, 0.727, 7.785], [0.046, 2.394, 1.543], [5.104, 10.217, 5.944], [1.428, 4.826, 0.872], [3.584, 8.589, 4.423], [5.319, 5.142, 6.18], [7.512, 3.654, 6.947]]}}, "structure_relaxed_by_dft": {"cubic_cell_side_angstrom": 10.53, "positions_angstrom": {"Al": [[5.003, 1.182, 4.886], [3.946, 4.023, 5.839], [6.67, 5.274, 7.222], [0.205, 7.702, 3.526], [7.289, 4.945, 2.164], [6.78, 8.216, 3.265], [9.009, 9.664, 3.829], [7.41, 1.802, 3.623], [8.448, 10.251, 1.329], [6.092, 8.66, 0.35], [10.028, 9.371, 6.925], [2.269, 2.379, 4.029], [6.377, 5.875, 9.906], [6.522, 2.236, 6.893], [10.167, 1.466, 5.369], [2.304, 5.287, 4.171], [8.035, 6.608, 4.779], [4.373, 3.765, 9.697]], "Hf": [[9.231, 4.161, 5.972], [3.529, 8.134, 2.481], [1.367, 6.639, 0.067], [1.834, 2.954, 0.499], [1.485, 6.959, 6.679], [0.946, 0.428, 2.064], [7.006, 9.813, 6.086], [1.264, 3.913, 7.872], [6.504, 1.191, 9.662], [9.817, 3.723, 2.838], [3.116, 10.088, 9.931], [8.487, 7.116, 8.397], [3.06, 9.728, 6.025]], "Mg": [[10.108, 1.287, 9.637], [4.4, 1.787, 1.816], [0.054, 9.12, 9.647], [4.315, 7.208, 8.575], [4.129, 5.279, 1.616], [4.521, 6.893, 5.363], [3.657, 1.942, 7.709], [8.941, 3.879, 10.163], [8.955, 7.064, 1.192]], "O": [[2.852, 5.517, 5.881], [4.684, 0.86, 0.088], [1.769, 5.866, 8.62], [9.849, 7.272, 9.97], [2.581, 9.708, 1.664], [6.474, 7.655, 5.075], [7.224, 7.37, 10.464], [3.928, 3.482, 0.852], [2.548, 3.092, 6.602], [7.097, 10.104, 0.233], [8.918, 4.97, 1.361], [4.921, 2.467, 6.199], [10.395, 2.596, 6.718], [6.049, 5.137, 0.985], [3.188, 0.099, 7.976], [7.216, 9.734, 4.104], [1.161, 9.104, 6.152], [9.213, 7.911, 4.479], [4.719, 8.724, 9.82], [3.221, 0.968, 4.829], [5.471, 2.754, 8.736], [3.646, 6.186, 3.319], [7.829, 5.135, 9.09], [3.413, 7.841, 6.957], [0.804, 1.328, 4.089], [3.494, 3.701, 4.144], [10.269, 7.661, 7.509], [2.484, 1.897, 2.27], [5.482, 8.456, 2.042], [8.176, 2.061, 10.161], [7.562, 3.351, 2.77], [6.963, 1.378, 5.354], [0.194, 9.468, 3.245], [7.254, 6.455, 3.075], [0.18, 3.214, 9.458], [0.217, 5.2, 6.713], [9.091, 2.615, 4.519], [9.316, 10.426, 5.561], [1.243, 6.769, 4.549], [8.168, 6.013, 6.5], [0.349, 7.144, 1.874], [4.707, 5.421, 9.386], [8.272, 8.699, 2.168], [9.086, 5.184, 4.252], [10.223, 10.425, 8.297], [1.867, 8.518, 9.73], [5.635, 1.464, 3.248], [1.638, 0.93, 10.458], [8.618, 0.715, 2.777], [1.06, 4.003, 3.792], [8.146, 8.84, 7.413], [6.314, 6.795, 8.148], [10.013, 10.313, 0.597], [3.194, 6.887, 0.886], [2.813, 3.159, 9.138], [6.848, 0.715, 7.779], [0.046, 2.379, 1.54], [5.095, 10.203, 5.949], [1.39, 4.811, 0.881], [3.592, 8.591, 4.402], [5.317, 5.137, 6.14], [7.497, 3.654, 6.935]]}}, "run_times": ["melt and quench on the learned potential PET-MAD-S 1.6 (with VASP's single points, to correct its pressure), 6 runs (97 to 102 atoms): 5,331 to 6,531 s each on 4 vCPUs (AMD EPYC).", "r²SCAN+rVV10 relaxation in VASP, 6 runs (97 to 102 atoms): 296 to 648 s each on 16 vCPUs (AMD EPYC, Intel Xeon).", "r²SCAN response to a field in VASP, 4 runs (97 to 102 atoms): 639 to 1,413 s each on 16 vCPUs (AMD EPYC).", "r²SCAN+rVV10 force constants in VASP, 4 runs (97 to 102 atoms): 523 to 580 s each on 16 vCPUs (AMD EPYC, Intel Xeon).", "r²SCAN+rVV10 elastic constants in VASP, 6 runs (97 to 102 atoms): 640 to 1,144 s each on 16 vCPUs (AMD EPYC, Intel Xeon).", "HSE06 levels in VASP, 4 runs (97 to 102 atoms): 163 to 367 s each on 16 vCPUs (AMD EPYC, Intel Xeon).", "r²SCAN optical spectrum in VASP, 4 runs (97 to 102 atoms): 549 to 809 s each on 16 vCPUs (AMD EPYC)."]}